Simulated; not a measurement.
{"formula": "BaSiO3", "space_group": "R-3m", "property": "point defect", "of": {"defect": "interstitial Ba"}, "method": {"name": "r²SCAN supercell at one k-point, searched from several starting structures in PBEsol, relaxed in VASP, given its energies by single points in our DFT code, corrected for its size, and set against HSE06's band edges", "program": "VASP 6.6.1 for the supercells' structures, with our DFT code for their energies, our DFT code for the band edges and the permittivity, and pydefect 0.10.1 for the correction", "known_error": "This sort of defect wasn't checked systematically, but donors' levels deeper than 0.1 eV were 0.4 eV from measured ones on average, and anion vacancies' 0.6 eV; formation energies were 0.5 eV off for Schottky and Frenkel pairs, nearly all in halides, and a like calculation of neutral oxygen vacancies was 0.8 eV off. All those tests but the oxygen vacancies' had VASP's energies for the supercells, and not our DFT code's. The cells weren't relaxed again in our DFT code, which would usually change the energies only slightly. A capture's relaxation and emission peak are more sensitive to that."}, "notes": ["Charges from +2 to 0 were calculated, in a supercell of 90 atoms whose images lie 10.8 Å apart. There, at one mean-value k-point, away from Γ, VASP relaxed seven defect structures with PBEsol, and then, with r²SCAN, the best at each charge that the defect held. A relaxation stops, often at its first step in the second functional, once it is predicted to gain under 4 meV more in the first or 8 meV in the second, and that gain is counted. One that runs out of steps may have up to 50 meV left. The size correction (after Kumagai and Oba) uses a static permittivity of 17 to 27 by axis.", "Only its likeliest places were calculated, so a lower one may have been missed. Only the nearest neighbours are listed, so longer bonds may be left out. HSE06 often makes so wide a gap too narrow, by a few tenths of an eV or, in the widest, by over 2 eV, so levels may lie further from one edge or both than is given, and one just inside the true gap may be missed. The edges' error also passes into the formation energies of charged states, and of those with a shallow or localised carrier.", "The remaining notes are on the crystal's structure and ground state.", "A real form can lie above another if it is made at high pressure or temperature. DFT can also misrank two forms, as r²SCAN puts rutile above anatase, and hcp Co above bcc.", "The gap in r²SCAN is typically 20 to 30% too narrow, by our tests."], "caution": "Some of these results are doubtful; see the notes after them.", "values": {"host_band_gap_eV": 5.31, "stable_charges": [2, 0], "further_charges_may_be_stable": true, "transition_levels": [{"charges": "+2/0", "above_valence_band_eV": 3.38, "below_conduction_band_eV": 1.93}], "formation_energy_with_fermi_level_at_valence_band_top_eV": {"+2": 3.65, "+1": 7.34, "0": 10.4}, "formation_energy_with_fermi_level_in_mid_gap_eV": 8.96, "growth_for_these_energies": {"favours_the_defect": "most", "chemical_potentials_from_elements_at_0_K_eV": {"Ba": -2.04}, "in_equilibrium_with": ["the phases into which the crystal would decompose, in its place", "elemental Si", "solid Ba₂SiO₄ from the Materials Project", "solid Ba₂Si₃O₈ from the Materials Project"]}, "opposite_growth": {"chemical_potentials_from_elements_at_0_K_eV": {"Ba": -5.63}, "in_equilibrium_with": ["the phases into which the crystal would decompose, in its place", "O₂ gas at 1000 K and 1 bar", "solid Ba₂SiO₄ from the Materials Project", "solid Ba₂Si₃O₈ from the Materials Project"], "adds_to_formation_energy_eV": 3.59}, "capture_of_a_carrier": {"charge_before": 0, "captures": "hole", "zero_phonon_line_eV": 3.07, "relaxation_energy_eV": 1.44, "mean_phonon_energy_meV": 67, "huang_rhys_factor": null, "classical_barrier_to_nonradiative_capture_eV": 0.46, "emission_peak_if_radiative_eV": 1.63, "emission_width_at_300_K_eV": 0.79}}, "structure": {"cell": {"a": 5.552, "c": 19.967}, "sites": [["Ba", "3a", 0, 0, 0], ["Ba", "6c", 0, 0, 0.2135], ["Si", "3b", 0, 0, 0.5], ["Si", "6c", 0, 0, 0.3806], ["O", "9e", 0.5, 0, 0], ["O", "18h", 0.1413, 0.8587, 0.5583]], "relaxed_in": "r²SCAN", "starting_structure": "a calculated one from the Materials Project"}, "ground_state": {"method": "r²SCAN", "program": "our DFT code", "energy_above_hull_meV_per_atom": 256, "magnetic_order": "none"}, "notes_on_the_results": {"notes": ["Aligned by the mean electrostatic potential, HSE06's valence-band top lies 0.88 eV below r²SCAN's, and its conduction-band bottom 0.17 eV above r²SCAN's, whose gap is 4.26 eV with the supercell's settings. Unless it is said below, a deep level stays put while those edges move, so its depth changes by that edge's shift.", "The formation energies and levels are from single points in our DFT code with r²SCAN, at the same k-point, on the structures that VASP relaxed: the perfect cell's and the defect's at charges of +2, +1 and 0. The elements' energies are our DFT code's too, as the chemical potentials are. The structures, the spins, the orbitals that decide which states count and the relaxation that follows a capture are VASP's. So are r²SCAN's own gap and band edges above, and the energy by which the perfect crystal traps a carrier, which therefore compares only roughly with the energies here.", "The level (+2/0) takes more than one electron at once (negative U), and there the charge +1 lies 0.31 eV higher.", "At a charge of +2, it has 3 O at 2.23 Å and 1 Ba at 2.67 Å, and one Ba atom has moved 1.3 Å away from it. At a charge of 0, it has 4 O at 2.21 to 2.69 Å and 1 Ba at 2.68 Å, and one Ba atom has moved 1.3 Å away from it.", "These energies put the crystal 236 meV per atom above its competing phases of other formulas, so it is taken as level with them, which narrows the chemical potentials' range or fixes them. From its element at 0 K, whatever else that would form, it costs 2.04 eV less.", "At a charge of 0 the defect can capture a hole from the valence-band top, which frees 3.07 eV. The atoms then move, by 16.9 amu^½ Å in mass-weighted distance, and give 1.44 eV to phonons, so the emission peaks at 1.63 eV. Of that relaxation, 0.37 eV is the correction for the cell's size, mostly for the ions' polarisation beyond it. The motion and its forces are only those within the cell. By the forces that set off that motion, the phonons' mean energy is 67 meV, and so the Huang–Rhys factor is 22. That makes the band 0.73 eV wide at half its height in the cold, and 0.79 eV at 300 K. The two states' parabolas cross 0.46 eV up, which is the classical barrier to capture without light. Any error in HSE06's gap passes into these energies. This capture is at the level (+1/0), 3.07 eV above the valence-band top and 2.24 eV below the conduction-band bottom. That isn't among the levels above, since the state at a charge of +1 misses being stable by 0.31 eV where it comes nearest. In that state, with one unpaired electron and 49% of the atoms' spin on one Si, it has 3 O at 2.21 to 2.35 Å and 1 Ba at 2.66 Å, and one Ba atom has moved 1.3 Å away from it. Stiff modes rule the phonons' mean energy, and far softer ones the atoms' motion, so that Huang–Rhys factor can't be trusted. The hole is taken from its band's edge, though by this method it first traps itself in this crystal, by 0.56 eV, which would lower the zero-phonon line by as much. In our tests in GaN, this method's emission peaks were 0.15 to 0.9 eV too low.", "No run was made at a negative charge, since the search stops where PBEsol shows no level of the defect's own for more electrons, so such a state isn't ruled out.", "O₂ is taken as no richer than at 1000 K and 1 bar, and all else is at 0 K. No growth is in equilibrium with so unstable a crystal. Its own atoms' chemical potentials are on average 0.24 eV higher than those that are used, and one element's may be many times that, which would shift the formation energies, but not the levels.", "The remaining notes are on the crystal's structure and ground state.", "The crystal lies 256 meV per atom above another structure of this formula, one from the Materials Project in space group C2/c."]}, "run_times": {"this_property": ["Our DFT code, r²SCAN single point (15 atoms, 4×4×4 k-mesh): 9 s on 4 vCPUs (AMD EPYC).", "Our DFT code, HSE06 single point with band energies (15 atoms, 36 k-points, bands at 1 k-point): 25 s on 16 vCPUs (AMD EPYC).", "Our DFT code, r²SCAN single point with band energies (15 atoms, 128 k-points, bands at 4 k-points): 8 s on 4 vCPUs (AMD EPYC).", "Our DFT code, r²SCAN DFPT Γ-point phonons, permittivity and Born charges with their ground state (15 atoms, 4×4×4 k-mesh, further k-points of its own for the field's response): 27 s on 16 vCPUs (AMD EPYC).", "pydefect, finite-size charge corrections, 9 runs: 2 to 3 s each on 4 vCPUs, summing to 23 s.", "Our DFT code, r²SCAN single point, 4 runs (1 k-point): from 27 s (91 atoms, charged cell) to 1.7 min (91 atoms, spin-polarised, charged cell) on 4 vCPUs (Intel Xeon), summing to 3.5 min.", "Its runs, timed or not, include those on the perfect crystal, and any on an element, but not those behind its hull of competing phases."]}}